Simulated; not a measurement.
{"formula": "ZnGa2S4", "space_group": "I-4", "property": "point defect", "of": {"defect": "Zn on Ga's site", "site": ["Ga", "2b", 0, 0, 0.5]}, "method": {"name": "HSE06 supercell at one k-point, with the atoms held where r²SCAN left them after a search in PBEsol, and corrected for its size", "program": "VASP 6.6.1, with our DFT code for the band gap and the permittivities, and pydefect 0.10.1 for the correction", "known_error": "This sort of defect wasn't checked systematically, but donors' levels deeper than 0.1 eV were 0.3 eV from measured ones on average, and anion vacancies' 0.5 eV; it binds localised holes less deeply than our study in r²SCAN, by up to 2 eV in the widest gaps."}, "notes": ["Charges from +1 to −1 were calculated, in a supercell of 56 atoms whose images lie 10.6 Å apart. There, at one mean-value k-point, away from Γ, VASP relaxed nine defect structures with PBEsol, and then, with r²SCAN, the best at each charge that the defect held. A relaxation stops, often at its first step in the second functional, once it is predicted to gain under 4 meV more in the first or 8 meV in the second, and that gain is counted. One that runs out of steps may have up to 50 meV left. The size correction (after Kumagai and Oba) uses a static permittivity of 8.4 to 8.9 by axis. Of two sites it is on the one that is lowest at a charge of −1, by 0.03 eV in PBEsol. Its other charges were started only there, and on another site its levels may differ.", "This Zn has no valence electron left to give once the defect's charge is −1, so at +1 the further holes are on the host's atoms. Only the nearest neighbours are listed, so longer bonds may be left out.", "The remaining notes are on the crystal's structure and ground state.", "The gap in r²SCAN is typically 20 to 30% too narrow, by our tests."], "caution": "Some of these results are doubtful; see the notes after them.", "structure": {"cell": {"a": 5.311, "c": 10.399}, "sites": [["Zn", "2a", 0, 0, 0], ["Ga", "2b", 0, 0, 0.5], ["Ga", "2c", 0, 0.5, 0.25], ["S", "8g", 0.241, 0.2503, 0.6301]], "relaxed_in": "r²SCAN", "starting_structure": "a calculated one from the Materials Project"}, "values": {"host_band_gap_eV": 3.54, "stable_charges": null, "transition_levels": [{"charges": "+1/0", "above_valence_band_eV": null, "below_conduction_band_eV": null}, {"charges": "0/-1", "above_valence_band_eV": null, "below_conduction_band_eV": null}]}, "ground_state": {"method": "r²SCAN", "program": "our DFT code", "energy_above_hull_meV_per_atom": 0, "magnetic_order": "none"}, "notes_on_the_results": {"notes": ["VASP then ran HSE06 on three of the defect's structures and on the perfect cell, with the atoms held. Those are the states that were stable in r²SCAN or might become so, and the hybrid hasn't tested any other charge. The valence-band top is the perfect cell's highest level, moved by r²SCAN's step from its k-point to the true top, and the gap of 3.5 eV is HSE06's by our DFT code.", "As the Fermi level rises through the gap, the defect's charge seems to go from +1 to 0, then −1. (+1/0) isn't settled: at a charge of 0, the study in r²SCAN, with self-interaction taken out, traps its hole, and the hybrid binds it less than that study does, and by under 0.6 eV if at all, on a structure from that study. The charge of +1 may not be stable at all, since the state at a charge of 0 may lie lower. (0/−1) isn't settled: at a charge of 0, the study in r²SCAN, with self-interaction taken out, traps its hole, and the hybrid binds it less than that study does, and by under 0.6 eV if at all, on a structure from that study. Whatever that state's energy, the charges +1 and −1 cross 0.43 eV above the valence-band top and 3.12 eV below the conduction-band bottom, so the acceptor level is at least that deep.", "Counting from the valence-band top, the study from r²SCAN's energies, in the same gap, has (0/−1) at 0.74 eV. That study's energy at a charge of 0 isn't plain r²SCAN's, whose self-interaction tends to spread a carrier. The trapped hole's energy is taken from its orbital, as calculated in the same structure without that carrier.", "At a charge of −1, it has 4 S at 2.33 Å, where Ga had 4 S at 2.29 Å. At a charge of +1, it has 4 S at 2.21 to 2.42 Å, where Ga had 4 S at 2.29 Å, and lies 0.6 Å off the site, and 2 S atoms have moved 0.8 Å off their sites, and two S have formed a bond of 2.12 Å.", "With self-interaction taken out, the study in r²SCAN traps a hole 0.74 eV from the valence-band top, at a charge of 0. Methods can differ by half an eV or more on such a carrier, even on one structure.", "These further numbers aren't settled. A state at a charge of 0 isn't counted, since a carrier is bound less than in r²SCAN with its self-interaction taken out. If it is counted, then by HSE06's own states, at +1, 0 and −1, (+1/0) lies 0.42 eV above the valence-band top, and (0/−1) lies 0.43 eV above the valence-band top.", "No starting structure put a second hole into the first one's distortion, so a state with two may lie lower than any here, which would deepen its level or add one.", "HSE06 often makes so wide a gap too narrow, by a few tenths of an eV or, in the widest, by over 2 eV, so levels may lie further from one edge or both than is given, and one just inside the true gap may be missed."]}, "run_times": {"this_property": ["Our DFT code, r²SCAN single point (7 atoms, 75 k-points): 6 s on 4 vCPUs (AMD EPYC).", "Our DFT code, HSE06 single point with band energies (7 atoms, 75 k-points, bands at 3 k-points): 35 s on 16 vCPUs (AMD EPYC).", "Our DFT code, r²SCAN single point with band energies (7 atoms, 128 k-points, bands at 4 k-points): 7 s on 4 vCPUs (AMD EPYC).", "Our DFT code, r²SCAN DFPT Γ-point phonons, permittivity and Born charges with their ground state (7 atoms, 5×5×5 k-mesh, further k-points of its own for the field's response): 15 s on 16 vCPUs (AMD EPYC).", "pydefect, finite-size charge corrections, 16 runs: 2 to 5 s each on 4 vCPUs, summing to 45 s.", "Its runs, timed or not, include those on the perfect crystal, and the semilocal search for the defect's structures."]}}